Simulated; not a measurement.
{"formula": "FeCo2Pt", "space_group": "I4/mmm", "property": "Bader charges", "method": {"name": "r²SCAN, with Bader's analysis of the density", "program": "our DFT code", "known_error": "In our tests on over 100 crystals, our DFT code's and VASP's mean charges of an element differed by 0.01 e in the median, and by about 0.3 e at most, in perchlorates, where our DFT code's match a calculation with all the electrons."}, "notes": ["A Bader charge is not an oxidation state: in a salt it's usually smaller, and in an alloy it also counts how the atoms share the space.", "Our own script averages the atoms' charges, and gives any maximum of the density on a bond between two like atoms of a non-metal or metalloid to those atoms.", "Electrons between the atoms, as in an electride, count as an atom's unless the density has a maximum there.", "The values leave out spin–orbit coupling.", "The remaining notes are on the crystal's structure and ground state.", "r²SCAN puts the magnetic metals Cr, Fe and Co too low in energy beside many of their compounds, so one that has been made can seem unstable, most of all where that element is among its competing phases.", "r²SCAN can give a metal moments that are too large, or that the real one lacks, and can choose the wrong order."], "values": {"mean_charges_e": {"Fe": 0.55, "Co": 0.24, "Pt": -1.03}, "mean_basin_volumes_Å3": {"Fe": 10.3, "Co": 10.8, "Pt": 17.8}}, "structure": {"cell": {"a": 3.668, "c": 7.387}, "sites": [["Fe", "2a", 0, 0, 0], ["Co", "4d", 0, 0.5, 0.25], ["Pt", "2b", 0, 0, 0.5]], "relaxed_in": "r²SCAN", "starting_structure": "a calculated one from the Alexandria database"}, "ground_state": {"method": "r²SCAN", "program": "our DFT code", "energy_above_hull_meV_per_atom": 99, "magnetic_order": "ferromagnetic"}, "run_times": {"this_property": ["Our DFT code, r²SCAN single point with Bader charges (4 atoms, 4,500 k-points, spin-polarised): 2.6 min on 4 vCPUs (Intel Xeon)."]}}